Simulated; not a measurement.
{"formula": "Sc2RhGa3", "space_group": "Fmmm", "property": "optical response and colour of a metal", "method": {"name": "r²SCAN", "program": "dft", "known_error": "In our tests on 21 metals, its reflectance near 633 nm missed the measured one by 4 percentage points in the median, but by 19 to 28 in copper, TiN and AuAl₂, and in an earlier test by 38 in VN."}, "notes": ["The spectrum is that of independent particles, without local fields or spin–orbit coupling. The free electrons' damping isn't calculated, but taken as 0.1 eV. The transitions between bands are smeared by 0.1 eV, and their lifetimes, which would smooth peaks and dips, are left out.", "A reflectance is a flat surface's at normal incidence, and the colour is that of its mirror reflection in daylight. They and ε are means over polarisations. The film is free-standing and has that mean ε, and the sunlight is AM1.5G. The sphere is far smaller than the wavelength, and a value for a range is a mean over photon energy.", "The lowest plasmon is taken as the first energy at which ε₁ rises through zero with an ε₂ under 2, or under 5 if that zero is sharp. The strongest peak of energy loss can lie far higher. Over 8 eV ε₁ often grazes zero, so the plasmon can be many eV wide, and another zero could have counted. Its energy hasn't been tested against measurement."], "structure": {"cell": {"a": 6.326, "b": 8.696, "c": 14.945}, "sites": [["Sc", "8f", 0.25, 0.25, 0.25], ["Sc", "8g", 0.2426, 0, 0], ["Rh", "8i", 0, 0, 0.1637], ["Ga", "8i", 0, 0, 0.3312], ["Ga", "16m", 0, 0.2494, 0.0839]], "relaxed_in": "r²SCAN", "starting_structure": "a calculated one from the Alexandria database"}, "values": {"unscreened_plasma_energy_of_free_electrons_eV": 4.04, "least_unscreened_plasma_energy_over_polarisations_eV": 3.3, "polarisation_of_plasmon_and_onset": "along a", "lowest_plasmon_eV": 13.98, "interband_onset_eV": null, "reflectance_percent": {"450 nm": 49, "550 nm": 54, "633 nm": 55, "650 nm": 56}, "permittivity_at_633_nm": {"ε1": -0.24, "ε2": 21}, "interband_ε2": {"0.5 eV": 46, "0.75 eV": 33, "1 eV": 25, "1.25 eV": 25, "1.5 eV": 26, "2 eV": 20, "3 eV": 15, "5 eV": 11}, "plasmonic_quality_−ε1/ε2_at_633_nm": 0.01, "colour_CIELAB": {"L*": 78, "a*": 1, "b*": 4, "C*": 4}, "sunlight_absorbed_by_an_opaque_piece_percent": 43, "daylight_through_a_10_nm_film_percent": 25, "width_of_hyperbolic_range_eV": 0.0, "absorption_of_a_small_sphere_in_water_um2_per_um3": {"400 to 700 nm": 15, "700 to 1350 nm": 4.8}, "mean_interband_ε2_from_800_to_2500_nm": 30}, "ground_state": {"method": "r²SCAN", "program": "dft", "energy_above_hull_meV_per_atom": 62, "magnetic_order": "none"}, "notes_on_the_results": {"notes": ["The free electrons' plasma energy is 4.04 eV (5.1 along a, 3.4 along b and 3.3 along c). The plasmon is given for light polarised along a, where the crystal conducts best. With the transitions between bands, the lowest plasmon lies at 13.98 eV, where that polarisation's ε₁ rises through zero and ε₂, with the free electrons' part, is 0.73.", "For light polarised along a, the ε₂ of the transitions between bands is already over 1 at 0.3 eV, the lowest energy that is looked at, so no onset is given. A clear window, in which it stays under 1 just above the plasmon, is looked for only where the plasmon lies under 5 eV.", "At 633 nm, by axis, ε is −5.9 + 18i along a, 5.7 + 21i along b and −0.45 + 23i along c. Depending on the polarisation, it reflects 59% along a, 51% along b and 56% along c, a contrast of 8 points.", "The absorption of a small sphere of it in water has no strong, clear peak between 0.5 and 5 eV, but rises to 50 μm² per μm³ by 5 eV. The sphere's plasmon needs ε₁ near −3.5 and a small ε₂.", "From 0.76 eV to 4.22 eV, ε₁ is negative for one polarisation and positive for another, and that is the widest of several such stretches. But to count as hyperbolic it has to be larger in size than ε₂ in both, and no such range is 0.05 eV wide. Within that stretch it comes nearest at 1.08 eV, where ε is −18 + 25i along a, 11 + 25i along b and 12 + 31i along c.", "The remaining notes are on the crystal's structure and ground state.", "Another structure of this formula, one from OQMD in space group P6_3/mmc, lies 26 meV per atom below the crystal."]}, "run_times": {"this_property": ["r²SCAN single point with independent-particle optics (12 atoms, 300 k-points, 150-point k-mesh for the optics, 171 bands, k·p interpolation between the k-points): 3.4 min on 4 vCPUs (Intel Xeon)."]}}